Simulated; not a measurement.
{"formula": "KLiAg2Cl6", "space_group": "P1", "property": "electric field gradients and quadrupole couplings", "method": {"name": "r²SCAN+rVV10", "program": "dft", "known_error": "In our tests on 74 crystals, 83 quadrupole couplings of various elements lay typically 10% from the measured ones, and within 25% four times in five, though small ones can be far off."}, "notes": ["The gradients are for atoms at rest. Vzz is the tensor's principal value of largest size. A coupling is the size of eQVzz/h, for the isotope's tabulated quadrupole moment Q (Stone, IAEA, INDC(NDS)-0833, 2021). A site's number counts its element's sites in the structure's order."], "caution": "Some of these results are doubtful; see the notes after them.", "structure": {"cell": {"a": 6.676, "b": 6.83, "c": 6.787, "alpha": 63.65, "beta": 67.52, "gamma": 65}, "sites": [["K", "1a", 0, 0, 0], ["Li", "1a", 0.424, 0.6985, 0.4309], ["Ag", "1a", 0.3182, 0.2634, 0.1851], ["Ag", "1a", 0.8085, 0.7284, 0.6991], ["Cl", "1a", -0.031, 0.4671, 0.0328], ["Cl", "1a", 0.0536, 0.9657, 0.5537], ["Cl", "1a", 0.1893, 0.5223, 0.3904], ["Cl", "1a", 0.4751, 0.9576, 0.0228], ["Cl", "1a", 0.5959, 0.0152, 0.4185], ["Cl", "1a", 0.5899, 0.4867, 0.771]], "relaxed_in": "r²SCAN+rVV10", "starting_structure": "a calculated one from the Alexandria database"}, "values": {"sites": {"K": {"Vzz_1e21_V_per_m2": -0.82, "asymmetry": 0.84, "isotope": "39K", "quadrupole_coupling_size_MHz": 1.19, "highest_NQR_line_MHz": 0.662}, "Li": {"Vzz_1e21_V_per_m2": -0.07, "asymmetry": 0.37, "isotope": "7Li", "quadrupole_coupling_size_MHz": 0.07, "highest_NQR_line_MHz": 0.036}, "Ag1": {"Vzz_1e21_V_per_m2": 5.3, "asymmetry": 0.66}, "Ag2": {"Vzz_1e21_V_per_m2": 4.97, "asymmetry": 0.7}, "Cl1": {"Vzz_1e21_V_per_m2": 19.4, "asymmetry": 0.15, "Vzz_axis": "at 16° to its shortest bond (to Ag)", "isotope": "35Cl", "quadrupole_coupling_size_MHz": 38.3, "highest_NQR_line_MHz": 19.2}, "Cl2": {"Vzz_1e21_V_per_m2": 17.1, "asymmetry": 0.16, "Vzz_axis": "towards a neighbouring Ag", "isotope": "35Cl", "quadrupole_coupling_size_MHz": 33.7, "highest_NQR_line_MHz": 16.9}, "Cl3": {"Vzz_1e21_V_per_m2": 17.1, "asymmetry": 0.19, "Vzz_axis": "towards a neighbouring Ag", "isotope": "35Cl", "quadrupole_coupling_size_MHz": 33.8, "highest_NQR_line_MHz": 17.0}, "Cl4": {"Vzz_1e21_V_per_m2": 15.9, "asymmetry": 0.11, "Vzz_axis": "towards a neighbouring Ag", "isotope": "35Cl", "quadrupole_coupling_size_MHz": 31.4, "highest_NQR_line_MHz": 15.7}, "Cl5": {"Vzz_1e21_V_per_m2": 28.6, "asymmetry": 0.04, "Vzz_axis": "towards a neighbouring Ag", "isotope": "35Cl", "quadrupole_coupling_size_MHz": 56.5, "highest_NQR_line_MHz": 28.2}, "Cl6": {"Vzz_1e21_V_per_m2": 15.4, "asymmetry": 0.34, "Vzz_axis": "towards a neighbouring Ag", "isotope": "35Cl", "quadrupole_coupling_size_MHz": 30.3, "highest_NQR_line_MHz": 15.5}}}, "ground_state": {"method": "r²SCAN+rVV10", "program": "dft", "energy_above_hull_meV_per_atom": 40, "magnetic_order": "none"}, "notes_on_the_results": {"notes": ["By Löwdin's projections, Cl1's p orbital along the axis of Vzz holds 1.65 electrons, and the two across it 1.94 each on average; Cl3's p orbital along the axis of Vzz holds 1.68 electrons, and the two across it 1.95 each on average; Cl5's p orbital along the axis of Vzz holds 1.55 electrons, and the two across it 1.96 each on average. These counts move charge from anions to cations, so they compare only between sites with like neighbours, and to about 0.03 electron. In our tests such counts followed large changes of a gradient, but not always those of about 10%.", "At K, Li, Ag1 and Ag2, a coarser mesh of k-points may change the gradient by up to a quarter, or by 0.04 × 10²¹ V/m² where it is small.", "Where the asymmetry is near 1, Vzz's sign and axis say little.", "The remaining notes are on the crystal's structure and ground state.", "The ground state's bands, in r²SCAN+rVV10, touch or overlap only slightly, and that functional can close a real gap."]}, "run_times": {"this_property": ["r²SCAN+rVV10 single point with electric field gradients, 2 runs (10 atoms): 44 s (12×12×12 k-mesh) and 99 s (810 k-points) on 16 vCPUs.", "r²SCAN+rVV10 single point (10 atoms, 392 k-points): 19 s on 16 vCPUs (AMD EPYC).", "Together these used 43 vCPU-minutes."]}}